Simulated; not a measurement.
{"material": "LaIrIn2", "space_group": "Cmcm (63)", "method": "Plane-wave PAW DFT in our DFT code, on a perfect, fully ordered crystal, which may really be disordered, or stable only at another pressure or temperature. The main method, r²SCAN, relaxed it at 0 K within its space group, and searched its primitive cell for a lower electronic or magnetic state. Its Fermi surface is in r²SCAN, PBEsol, LAK (the meta-GGA of Lebeda, Aschebrock and Kümmel), HSE06 and r²SCAN with spin–orbit coupling, all from that structure and any moments, with no further search. Spin–orbit coupling is left out unless it's named. The interpolated bands were cut into sheets at a row of energies, for a thermal mean at 295 K, and Chambers's formula was summed over the electrons' semiclassical orbits on them, without magnetic breakdown. Except in any section on phonons, the scattering isn't calculated. Every state is assumed to have either the same mean free path λ or the same relaxation time, whose size then cancels from the weak-field Hall coefficient.", "definitions": "The Hall tensor R is that of E = (R B) × J, and is negative for electrons. Its mean is a third of its trace. The Hall density is 1/|eR|, from that mean, and counts the carriers only for a single round pocket. ρλ is the resistivity times an equal path, and its mean is that of the mean conductivity. The Hall mobility is the size of the mean R over the mean resistivity, so in an anisotropic metal it mixes directions. It's left out where the anisotropy is extreme, or puts it above the mobility for every choice of axes. The ballistic conductance is per area of the named plane. x lies along a, y in the plane of a and b, and z at right angles to both.", "tests": "Our tests, as shares of a Hall tensor's largest component (or of 0.5e-10 m³/C, if that is more), for assumed scattering: in the main method, finer meshes and sheets moved about 4,000 metals' tensors at 0 K by a median 0.3%, about one in 100 by over 10%, and the worst by 56%. Our own sum over the triangles stands in for the orbits where the usual sheets failed, where ρλ differs over tenfold between directions, or where the tensors at 0 and 295 K lie very far apart. In PBEsol, VASP with BoltzTraP2 repeated 131 cells of up to 8 atoms within a median 2.5% for equal paths and 5% for equal times, though a tenth were over about 20% off, and the worst 73%. The finer settings moved the mean transverse magnetoresistance at 100 T nm by a median 0.3% of itself and up to 20%, where it's over 0.001%. HSE06's k-mesh is twice as coarse as the others', and neither it nor the phonons' meshes were tested.", "lab_check": "Our Hall coefficients missed their lab check, which was fixed beforehand for equal paths. In 15 nonmagnetic compounds at room temperature, two of them silicides and none an aluminide, the main method's differed from the measured ones by a median 59%, with one sign wrong, and 5 of 14 elements' signs were wrong too. For equal times the compounds' differed by 57%, with no sign wrong. With the phonons' own scattering they differed by 39%, with no sign wrong, in the 14 that gave a value. Most of the measurements are of films or were read off figures, and three doubtful ones were left out. Other studies of three of our worst misses, which we looked for only afterwards, differ from those used by up to tenfold and lie nearer to ours, so these figures may overstate our errors up to twofold.", "series": ["Crystals in Cmcm with 4 In, 2 Ir and 2 X in the primitive cell: Hall coefficients", "Crystals in Cmcm with 4 In, 2 La and 2 X in the primitive cell: Hall coefficients"], "doubts": ["Some of these results are doubtful; see the notes after them."], "with_the_phonons'_scattering": "Its phonons weren't calculated, so its stability is unchecked too.", "Hall_coefficient_at_295_K_for_assumed_scattering_1e-10_m3_C": {"r²SCAN": {"equal_mean_free_paths": {"field along a": -5.91, "field along b": 1.17, "field along c": -2.0, "mean": -2.25}, "equal_relaxation_times": {"field along a": -2.82, "field along b": 3.36, "field along c": 0.337, "mean": 0.291}}, "PBEsol": {"equal_mean_free_paths": {"field along a": -5.33, "field along b": 1.03, "field along c": -2.1, "mean": -2.13}, "equal_relaxation_times": {"field along a": -2.29, "field along b": 2.45, "field along c": 0.388, "mean": 0.18}}, "LAK": {"equal_mean_free_paths": {"field along a": -5.76, "field along b": 0.97, "field along c": -2.11, "mean": -2.3}, "equal_relaxation_times": {"field along a": -2.5, "field along b": 3.42, "field along c": 0.519, "mean": 0.48}}, "HSE06": {"equal_mean_free_paths": {"field along a": -5.52, "field along b": 1.35, "field along c": -1.99, "mean": -2.05}, "equal_relaxation_times": {"field along a": -2.42, "field along b": 4.05, "field along c": 0.602, "mean": 0.744}}, "r²SCAN with spin–orbit coupling": {"equal_mean_free_paths": {"field along a": -6.98, "field along b": 1.05, "field along c": -2.33, "mean": -2.75}, "equal_relaxation_times": {"field along a": -4.41, "field along b": 1.56, "field along c": -0.161, "mean": -1.0}}}, "its_mean_for_equal_paths": {"sign": "All 5 methods with a value have it negative, though they share that assumption.", "range_across_methods_1e-10_m3_C": 0.7, "as_percent_of_their_mean_size": 30.0, "equal_times_give_the_opposite_sign_in": ["r²SCAN", "PBEsol", "LAK", "HSE06"]}, "from_that_mean": {"r²SCAN with spin–orbit coupling": {"sign": "as of electrons", "Hall_density_1e22_per_cm3": 2.27, "Hall_density_per_atom": 0.53, "Hall_mobility_for_each_nm_of_path_cm2_V_s": 1.37}}, "by_band_in_r²SCAN_for_equal_paths": {"about": "The bands near the Fermi level, upwards in energy, but for those with next to no part. Two that a screw axis sticks together on a face of the zone count as one.", "bands": [{"percent_of_the_conductivity": 48.2, "part_of_the_mean_Hall_coefficient_1e-10_m3_C": 1.68}, {"percent_of_the_conductivity": 51.8, "part_of_the_mean_Hall_coefficient_1e-10_m3_C": -3.93}]}, "magnetoresistance": {"about": "The rise of the resistivity in a field, in % and to no finer than 0.001, for equal paths. It depends only on the field times the path. A mean is over fields and currents along x, y and z. These values have no lab check.", "transverse_mean": {"r²SCAN": {"100 T nm": 1.5, "1000 T nm": 40.0}, "PBEsol": {"100 T nm": 1.6, "1000 T nm": 41.0}, "LAK": {"100 T nm": 1.5, "1000 T nm": 40.0}, "HSE06": {"100 T nm": 1.7, "1000 T nm": 39.0}, "r²SCAN with spin–orbit coupling": {"100 T nm": 1.7, "1000 T nm": 43.0}}, "longitudinal_mean": {"r²SCAN": {"100 T nm": 0.57, "1000 T nm": 16.0}, "PBEsol": {"100 T nm": 0.63, "1000 T nm": 16.0}, "LAK": {"100 T nm": 0.57, "1000 T nm": 16.0}, "HSE06": {"100 T nm": 0.63, "1000 T nm": 16.0}, "r²SCAN with spin–orbit coupling": {"100 T nm": 0.49, "1000 T nm": 15.0}}, "in_r²SCAN_at_100_T_nm": {"field along x": {"current along x": 0.57, "current along y": 2.2, "current along z": 0.93}, "field along y": {"current along x": 1.7, "current along y": 0.67, "current along z": 1.1}, "field along z": {"current along x": 1.2, "current along y": 1.9, "current along z": 0.47}}}, "Fermi_surface": {"r²SCAN": {"rho_lambda_1e-16_ohm_m2": {"along a": 19.7, "along b": 20.9, "along c": 16.1, "mean": 18.7}, "mean_speed_1e5_m_s": 5.52, "ballistic_conductance_1e15_S_m2": {"(001)": 0.425, "(100)": 0.382, "(010)": 0.362, "(110)": 0.388, "(101)": 0.401, "(011)": 0.425, "(111)": 0.397}}, "PBEsol": {"rho_lambda_1e-16_ohm_m2": {"along a": 19.1, "along b": 20.4, "along c": 15.8, "mean": 18.2}, "mean_speed_1e5_m_s": 5.23, "ballistic_conductance_1e15_S_m2": {"(001)": 0.433, "(100)": 0.392, "(010)": 0.371, "(110)": 0.398, "(101)": 0.411, "(011)": 0.436, "(111)": 0.407}}, "LAK": {"rho_lambda_1e-16_ohm_m2": {"along a": 19.3, "along b": 20.8, "along c": 16.0, "mean": 18.5}, "mean_speed_1e5_m_s": 5.55, "ballistic_conductance_1e15_S_m2": {"(001)": 0.425, "(100)": 0.386, "(010)": 0.364, "(110)": 0.392, "(101)": 0.407, "(011)": 0.427, "(111)": 0.404}}, "HSE06": {"rho_lambda_1e-16_ohm_m2": {"along a": 19.9, "along b": 21.8, "along c": 16.3, "mean": 19.1}, "mean_speed_1e5_m_s": 6.35, "ballistic_conductance_1e15_S_m2": {"(001)": 0.418, "(100)": 0.378, "(010)": 0.35, "(110)": 0.38, "(101)": 0.395, "(011)": 0.415, "(111)": 0.39}}, "r²SCAN with spin–orbit coupling": {"rho_lambda_1e-16_ohm_m2": {"along a": 20.4, "along b": 22.5, "along c": 18.0, "mean": 20.1}, "mean_speed_1e5_m_s": 5.12, "ballistic_conductance_1e15_S_m2": {"(001)": 0.381, "(100)": 0.362, "(010)": 0.334, "(110)": 0.365, "(101)": 0.378, "(011)": 0.388, "(111)": 0.373}}}, "at_0_K": {"Hall_coefficient_1e-10_m3_C": {"r²SCAN": {"equal_mean_free_paths": {"field along a": -6.91, "field along b": 1.06, "field along c": -3.08, "mean": -2.98}, "equal_relaxation_times": {"field along a": -3.27, "field along b": 3.4, "field along c": -0.174, "mean": -0.017}}}, "largest_change_of_a_component_with_finer_meshes_and_sheets_in_r²SCAN": {"equal_mean_free_paths": {"1e-10_m3_C": 0.012, "percent_of_the_largest_component": 0.2}, "equal_relaxation_times": {"1e-10_m3_C": 0.006, "percent_of_the_largest_component": 0.2}}}, "copper_calculated_likewise": {"Hall_coefficient_at_295_K_1e-10_m3_C": {"with_the_phonons'_scattering": {"r²SCAN": -0.399, "PBEsol": -0.389, "RPBE": -0.477}, "equal_mean_free_paths": {"r²SCAN": -0.357, "PBEsol": -0.358, "LAK": -0.35, "HSE06": -0.375}, "equal_relaxation_times": {"r²SCAN": -0.452, "PBEsol": -0.453, "LAK": -0.444, "HSE06": -0.472}}, "transverse_magnetoresistance_at_100_T_nm_percent": {"r²SCAN": 0.027, "PBEsol": 0.027, "LAK": 0.027, "HSE06": 0.028}}, "structure_in_r²SCAN": {"conventional_cell": {"lengths_A": [4.4552, 10.2944, 8.1587], "angles_deg": [90.0, 90.0, 90.0]}, "primitive_vectors_A": [[2.2276, -5.1472, 0.0], [2.2276, 5.1472, 0.0], [0.0, 0.0, 8.1587]], "fractional_sites": [["La", 0.9354, 0.0646, 0.25], ["La", 0.0646, 0.9354, 0.75], ["Ir", 0.2142, 0.7858, 0.25], ["Ir", 0.7858, 0.2142, 0.75], ["In", 0.6497, 0.3503, 0.0511], ["In", 0.3503, 0.6497, 0.5511], ["In", 0.6497, 0.3503, 0.4489], ["In", 0.3503, 0.6497, 0.9489]]}, "notes_on_the_results": {"doubts": ["The mean Hall coefficient's sign depends on the scattering: r²SCAN's for equal paths is the opposite of that for equal times, and so may be wrong."]}, "run_times": ["r²SCAN relaxation of the crystal, with a search for lower electronic states, in our DFT code (8 atoms): 249 s on 32 vCPUs (AMD EPYC).", "r²SCAN Fermi sheets at 295 K, with their orbits in a magnetic field, in our DFT code (8 atoms): 265 s on 16 vCPUs (Intel Xeon).", "r²SCAN Fermi sheets at 0 K, with their orbits in a magnetic field, in our DFT code, 2 runs (8 atoms): 63 to 170 s each on 16 vCPUs (Intel Xeon).", "PBEsol Fermi sheets at 295 K, with their orbits in a magnetic field, in our DFT code (8 atoms): 169 s on 16 vCPUs (Intel Xeon).", "LAK Fermi sheets at 295 K, with their orbits in a magnetic field, in our DFT code (8 atoms): 215 s on 16 vCPUs (Intel Xeon).", "HSE06 Fermi sheets at 295 K, with their orbits in a magnetic field, in our DFT code (8 atoms): 141 s on 16 vCPUs (AMD EPYC).", "r²SCAN with spin–orbit coupling Fermi sheets at 295 K, with their orbits in a magnetic field, in our DFT code (8 atoms): 210 s on 16 vCPUs (AMD EPYC)."]}